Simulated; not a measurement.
{"formula": "Tl2PbHgCl6", "space_group": "R3", "property": "electric field gradients and quadrupole couplings", "method": {"name": "r²SCAN+rVV10", "program": "dft", "known_error": "These runs use's own PAW data, which differ from the ground state's."}, "notes": ["The gradients are for atoms at rest. Vzz is the tensor's principal value of largest size. A coupling is the size of eQVzz/h, for the isotope's tabulated quadrupole moment Q (Stone, IAEA, INDC(NDS)-0833, 2021). A site's number counts its element's sites in the structure's order.", "Spin–orbit coupling is left out, which can move the gradients at and beside Tl, Pb and Hg. In our tests it moved some heavy elements' by next to nothing, and Bi's in Bi₂Se₃ by over half.", "The remaining notes are on the crystal's structure and ground state.", "Without spin–orbit coupling, the gap in r²SCAN+rVV10 of a halide of Tl or Pb is typically about 10% too narrow.", "With spin–orbit coupling a gap in r²SCAN+rVV10 is usually too narrow, so it needn't be nearer the real one than the gap without."], "structure": {"cell": {"a": 7.638, "c": 17.85}, "sites": [["Tl", "3a", 0, 0, 0], ["Tl", "3a", 0, 0, 0.4963], ["Pb", "3a", 0, 0, 0.7324], ["Hg", "3a", 0, 0, 0.2326], ["Cl", "9b", 0.0798, 0.332, 0.3045], ["Cl", "9b", 0.0906, 0.7283, 0.8067]], "relaxed_in": "r²SCAN+rVV10", "starting_structure": "a calculated one from the Alexandria database"}, "values": {"sites": {"Tl1": {"Vzz_1e21_V_per_m2": 3.63, "asymmetry": 0.0}, "Tl2": {"Vzz_1e21_V_per_m2": 7.62, "asymmetry": 0.0}, "Pb": {"Vzz_1e21_V_per_m2": 6.01, "asymmetry": 0.0}, "Hg": {"Vzz_1e21_V_per_m2": 3.75, "asymmetry": 0.0, "Vzz_axis": "along c", "isotope": "201Hg", "quadrupole_coupling_size_MHz": 35.1, "highest_NQR_line_MHz": 17.6}, "Cl1": {"Vzz_1e21_V_per_m2": 11.3, "asymmetry": 0.1, "isotope": "35Cl", "quadrupole_coupling_size_MHz": 22.4, "highest_NQR_line_MHz": 11.2}, "Cl2": {"Vzz_1e21_V_per_m2": 9.11, "asymmetry": 0.08, "isotope": "35Cl", "quadrupole_coupling_size_MHz": 18.0, "highest_NQR_line_MHz": 9.0}}}, "ground_state": {"method": "r²SCAN+rVV10", "program": "dft", "energy_above_hull_meV_per_atom": 60, "magnetic_order": "none"}, "notes_on_the_results": {"notes": ["We haven't compared a gradient at Tl1, Tl2, Pb and Hg with measurement, so the known error doesn't cover it."]}, "run_times": {"this_property": ["r²SCAN+rVV10 single point with electric field gradients (10 atoms, 5×5×5 k-mesh): 24 s on 4 vCPUs (Intel Xeon)."]}}